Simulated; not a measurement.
{"material": "amorphous Hf₀.₇Ga₀.₃O₁.₃₅N₀.₃₄ on 4H-SiC", "family": "amorphous insulators on GaN and silicon carbide", "design": {"channel": "4H-SiC", "host": "Hf", "guest": "Ga", "share": 0.3, "nitrogen": 0.2}, "what": "one cell of amorphous Hf₀.₇Ga₀.₃O₁.₃₅N₀.₃₄", "formula": "Ga12Hf28N14O53", "method": "Quenched from the melt with the learned potential PET-MAD, which also gave the vibrations, and relaxed with its cell in r²SCAN (our DFT code). The gap with vibrations is from one snapshot, so its difference from the gap at rest is noisy. A gap is at Γ. It passes over one filled level for every 20 anions, and up to as many empty ones that are spread over fewer than ten atoms. The optical permittivity is from r²SCAN in VASP.", "check_against_measurements": {"summary": "Barriers for holes were compared with 18 photoemission values from three groups, mostly of simple oxides on GaN. A change of insulator within one group's values was 0.63 eV off, against 1.03 eV for predicting no change, but among the metal oxides alone it was hardly better than predicting no change. Barriers for electrons failed the same check (1.6 eV off, no better than no change), and oxynitrides, the interface's own dipole and the other properties are unchecked.", "properties": {"barrier for holes": {"bar": "missed, with an error in a change of 0.63 eV, where 0.5 was allowed and predicting no change gives 1.03", "least_change_taken_as_resolved": "0.65 eV"}}, "failed": {"barrier for electrons": "an error in a change of 1.63 eV, against a bar of 0.50 and 1.60 for predicting no change"}}, "known_limit": "Against 12 measured cases on GaN and SiC, ten of this method's conduction edges were within about 0.8 eV, as often high as low. MgO's was about 3 eV too low, and that of an oxide of Al and Ti 1.5 eV too high. So a change in the barrier for electrons between insulators was no better than predicting none.", "caveats": ["By our own rule, a cell is partly crystallised if its cations' strongest Bragg peak is over half a perfect crystal's. Glassy ones have 0.15 to 0.4 of it, and some lie between.", "The hybrid's gaps of these glasses can miss those of real films by about 2 eV either way. Silica's is 9.9 eV against a measured 8.9 (Afanas'ev and Stesmans, 2000), and MgO's barriers on GaN are 2.3 eV for holes and 0.1 for electrons, against a measured 1.2 and 2.8 (Supardan and colleagues, 2019)."], "quench_ps": 14.4, "partly_crystallised": false, "density_g_cm3": 8.398, "optical_permittivity_zz": 4.601, "gap_ev": {"r2scan": 3.434, "hse06": 4.338, "dielectric_dependent_pbe0": 4.801, "dielectric_dependent_pbe0_with_vibrations": 4.595}, "cations": {"Ga": {"anions_around": 4.083, "median_bond_angstrom": 1.893}, "Hf": {"anions_around": 6.429, "median_bond_angstrom": 2.128}}, "largest_force_left_ev_angstrom": 0.051, "structure_from_learned_potential": {"lattice_angstrom": [[11.085, 0.0, 0.0], [0.0, 11.085, 0.0], [0.0, 0.0, 11.085]], "sites_fractional": [["Ga", 0.9956, 0.4899, 0.512], ["O", 0.4142, 0.1013, 0.8553], ["O", 0.2383, 0.2735, 0.4798], ["Ga", 0.2503, 0.1739, 0.1074], ["Hf", 0.8623, 0.2049, 0.4015], ["O", 0.7431, 0.8222, 0.7925], ["O", 0.0509, 0.0237, 0.1884], ["Hf", 0.9522, 0.8719, 0.1636], ["O", 0.232, 0.9334, 0.402], ["O", 0.6469, 0.1067, 0.3277], ["O", 0.7039, 0.5602, 0.2399], ["O", 0.1996, 0.568, 0.0812], ["O", 0.8635, 0.2079, 0.2297], ["N", 0.3248, 0.749, 0.2372], ["Hf", 0.3602, 0.6593, 0.9935], ["Ga", 0.146, 0.4068, 0.0182], ["Hf", 0.7245, 0.4118, 0.6173], ["O", 0.4912, 0.5702, 0.9103], ["Ga", 0.966, 0.4548, 0.7573], ["Hf", 0.7774, 0.9391, 0.6478], ["O", 0.4594, 0.2228, 0.416], ["Ga", 0.3846, 0.3298, 0.5535], ["Hf", 0.4355, 0.9953, 0.0065], ["Hf", 0.9306, 0.1609, 0.8036], ["O", 0.2553, 0.3811, 0.2639], ["O", 0.6654, 0.5842, 0.4849], ["O", 0.6086, 0.3034, 0.9109], ["Hf", 0.7818, 0.6378, 0.0985], ["N", 0.9593, 0.0055, 0.6885], ["O", 0.7759, 0.0873, 0.5205], ["O", 0.5009, 0.0039, 0.1796], ["N", 0.9341, 0.0139, 0.9548], ["Hf", 0.4881, 0.1819, 0.2409], ["Hf", 0.2175, 0.7495, 0.4403], ["O", 0.6632, 0.8361, 0.5367], ["Hf", 0.4981, 0.5841, 0.5819], ["O", 0.0191, 0.1095, 0.4202], ["N", 0.4018, 0.7342, 0.4973], ["N", 0.7578, 0.5345, 0.9455], ["Hf", 0.3008, 0.5497, 0.2471], ["Ga", 0.0137, 0.6475, 0.2856], ["O", 0.3852, 0.1784, 0.633], ["Ga", 0.9676, 0.7147, 0.6453], ["Hf", 0.2288, 0.4939, 0.778], ["Hf", 0.3105, 0.0911, 0.4676], ["Hf", 0.2122, 0.9021, 0.2116], ["O", 0.5899, 0.0158, 0.6656], ["Hf", 0.1391, 0.2705, 0.3335], ["N", 0.4076, 0.2186, 0.0755], ["O", 0.3023, 0.4015, 0.9231], ["Hf", 0.5946, 0.1289, 0.514], ["Hf", 0.7696, 0.7271, 0.424], ["Ga", 0.7689, 0.3729, 0.9037], ["O", 0.7407, 0.3411, 0.4407], ["Hf", 0.2555, 0.0861, 0.7568], ["O", 0.6167, 0.8059, 0.3092], ["O", 0.3559, 0.4757, 0.6433], ["O", 0.3519, 0.914, 0.7039], ["O", 0.7827, 0.9665, 0.141], ["O", 0.6098, 0.0235, 0.9556], ["N", 0.8905, 0.8278, 0.5354], ["O", 0.1772, 0.9362, 0.8344], ["N", 0.8484, 0.328, 0.7417], ["O", 0.7613, 0.0715, 0.8004], ["N", 0.0641, 0.4872, 0.8915], ["O", 0.1066, 0.4547, 0.644], ["N", 0.2437, 0.6651, 0.8439], ["O", 0.9669, 0.5902, 0.1323], ["O", 0.2627, 0.0121, 0.068], ["Hf", 0.4718, 0.3798, 0.0156], ["N", 0.8903, 0.5562, 0.6407], ["O", 0.8719, 0.2546, 0.9664], ["Hf", 0.039, 0.9552, 0.5254], ["Hf", 0.5905, 0.1453, 0.8063], ["O", 0.4599, 0.5586, 0.3492], ["O", 0.114, 0.1853, 0.8115], ["O", 0.1859, 0.0508, 0.5942], ["O", 0.0009, 0.7525, 0.8127], ["O", 0.8372, 0.7626, 0.2557], ["O", 0.6254, 0.5167, 0.7159], ["O", 0.5318, 0.4102, 0.5176], ["O", 0.2769, 0.1323, 0.2826], ["O", 0.9155, 0.5936, 0.4053], ["O", 0.629, 0.2491, 0.6557], ["O", 0.9939, 0.3481, 0.4174], ["Ga", 0.2292, 0.802, 0.7421], ["Hf", 0.6416, 0.6539, 0.8495], ["O", 0.6663, 0.7557, 0.0085], ["N", 0.1091, 0.2656, 0.1082], ["O", 0.1601, 0.5834, 0.3751], ["N", 0.1298, 0.7793, 0.599], ["Hf", 0.0537, 0.6656, 0.9756], ["O", 0.5231, 0.7162, 0.7097], ["Hf", 0.6138, 0.4518, 0.3413], ["Ga", 0.4661, 0.7412, 0.3332], ["Hf", 0.7611, 0.9209, 0.9503], ["Ga", 0.0136, 0.9215, 0.8351], ["N", 0.0716, 0.8075, 0.3085], ["O", 0.4178, 0.8238, 0.9786], ["O", 0.8929, 0.7747, 0.0164], ["O", 0.4253, 0.5243, 0.1157], ["Ga", 0.6509, 0.9563, 0.2428], ["O", 0.4668, 0.997, 0.4697], ["O", 0.5696, 0.3399, 0.2005], ["Hf", 0.4902, 0.8633, 0.6044], ["Hf", 0.9562, 0.1517, 0.0909], ["O", 0.1169, 0.8079, 0.0744]]}, "structure_after_r2scan": {"lattice_angstrom": [[11.193, -0.149, -0.09], [-0.149, 10.846, 0.068], [-0.09, 0.068, 11.206]], "sites_fractional": [["Ga", 0.9993, 0.4896, 0.5097], ["O", 0.4162, 0.1003, 0.8514], ["O", 0.2385, 0.2721, 0.4699], ["Ga", 0.2508, 0.1717, 0.1051], ["Hf", 0.8557, 0.2049, 0.3957], ["O", 0.7456, 0.8199, 0.7955], ["O", 0.0528, 0.0281, 0.1895], ["Hf", 0.9548, 0.871, 0.166], ["O", 0.2278, 0.9337, 0.4105], ["O", 0.6573, 0.1121, 0.3253], ["O", 0.7015, 0.5601, 0.2487], ["O", 0.1981, 0.5729, 0.0768], ["O", 0.8746, 0.22, 0.2275], ["N", 0.3203, 0.756, 0.2536], ["Hf", 0.3604, 0.6489, 0.9794], ["Ga", 0.1484, 0.4052, 0.0142], ["Hf", 0.7284, 0.4171, 0.6172], ["O", 0.4972, 0.5603, 0.9121], ["Ga", 0.9677, 0.4532, 0.7562], ["Hf", 0.7768, 0.9381, 0.6473], ["O", 0.4639, 0.2282, 0.4073], ["Ga", 0.3772, 0.3346, 0.5506], ["Hf", 0.4352, 0.9951, 0.0049], ["Hf", 0.9342, 0.1606, 0.8033], ["O", 0.243, 0.3841, 0.2633], ["O", 0.6651, 0.5783, 0.4879], ["O", 0.6119, 0.3007, 0.9133], ["Hf", 0.7777, 0.6374, 0.1052], ["N", 0.9599, 0.0038, 0.6892], ["O", 0.7747, 0.087, 0.5223], ["O", 0.5099, 0.0023, 0.1746], ["N", 0.9407, 0.0146, 0.9508], ["Hf", 0.4905, 0.1783, 0.2382], ["Hf", 0.22, 0.7472, 0.4439], ["O", 0.6609, 0.8261, 0.5437], ["Hf", 0.5011, 0.5851, 0.5935], ["O", 0.0084, 0.1051, 0.4167], ["N", 0.4049, 0.7296, 0.5006], ["N", 0.7594, 0.5346, 0.9519], ["Hf", 0.2975, 0.5543, 0.2421], ["Ga", 0.0131, 0.6444, 0.2898], ["O", 0.384, 0.1821, 0.6292], ["Ga", 0.967, 0.7141, 0.6457], ["Hf", 0.2258, 0.4866, 0.776], ["Hf", 0.3132, 0.0908, 0.4685], ["Hf", 0.2114, 0.9068, 0.2181], ["O", 0.5928, 0.0185, 0.6633], ["Hf", 0.1309, 0.2631, 0.3283], ["N", 0.4083, 0.2156, 0.0743], ["O", 0.3029, 0.4062, 0.9256], ["Hf", 0.6, 0.1402, 0.513], ["Hf", 0.7671, 0.7257, 0.4242], ["Ga", 0.7717, 0.3725, 0.9036], ["O", 0.7279, 0.3306, 0.446], ["Hf", 0.2554, 0.0911, 0.7524], ["O", 0.6179, 0.81, 0.3139], ["O", 0.3545, 0.4761, 0.6463], ["O", 0.3478, 0.9192, 0.6902], ["O", 0.7896, 0.977, 0.1374], ["O", 0.6091, 0.0182, 0.9522], ["N", 0.8871, 0.8272, 0.5361], ["O", 0.1803, 0.936, 0.8301], ["N", 0.8462, 0.3272, 0.7447], ["O", 0.7632, 0.0698, 0.8022], ["N", 0.0634, 0.4877, 0.8911], ["O", 0.1044, 0.4494, 0.6425], ["N", 0.2516, 0.6606, 0.8296], ["O", 0.9621, 0.5898, 0.1376], ["O", 0.2656, 0.0063, 0.0688], ["Hf", 0.4805, 0.3816, 0.0198], ["N", 0.8931, 0.5517, 0.6365], ["O", 0.8752, 0.2551, 0.9651], ["Hf", 0.0384, 0.9546, 0.525], ["Hf", 0.5931, 0.1437, 0.8068], ["O", 0.4579, 0.5583, 0.3398], ["O", 0.1185, 0.1929, 0.8067], ["O", 0.1823, 0.0584, 0.5918], ["O", 0.0005, 0.7479, 0.8153], ["O", 0.8322, 0.7685, 0.2568], ["O", 0.6337, 0.5209, 0.7181], ["O", 0.5245, 0.4124, 0.5214], ["O", 0.2767, 0.124, 0.2804], ["O", 0.9117, 0.5933, 0.4061], ["O", 0.6307, 0.2528, 0.6587], ["O", 0.9923, 0.3459, 0.4166], ["Ga", 0.229, 0.8023, 0.7359], ["Hf", 0.6451, 0.6548, 0.8537], ["O", 0.6665, 0.7552, 0.0116], ["N", 0.1119, 0.2621, 0.1053], ["O", 0.1558, 0.5804, 0.3766], ["N", 0.1264, 0.7762, 0.5975], ["Hf", 0.0456, 0.6649, 0.982], ["O", 0.5189, 0.7198, 0.7207], ["Hf", 0.604, 0.45, 0.3454], ["Ga", 0.4664, 0.7444, 0.339], ["Hf", 0.7637, 0.9237, 0.9488], ["Ga", 0.0168, 0.9203, 0.8348], ["N", 0.0695, 0.8085, 0.3121], ["O", 0.4156, 0.8187, 0.981], ["O", 0.89, 0.7752, 0.019], ["O", 0.4182, 0.5233, 0.1144], ["Ga", 0.659, 0.9595, 0.2392], ["O", 0.4704, 0.0016, 0.4688], ["O", 0.5698, 0.3425, 0.1954], ["Hf", 0.4908, 0.8658, 0.6069], ["Hf", 0.9544, 0.1521, 0.0895], ["O", 0.1131, 0.8079, 0.0803]]}, "run_times": ["r²SCAN and HSE06 on the channel's crystal in our DFT code (8 atoms): 8 s on 16 vCPUs (Intel Xeon).", "melt, quench and vibrations of the glass with PET-MAD, 6 runs (107 atoms): 1,908 to 2,082 s each on 4 vCPUs (AMD EPYC).", "r²SCAN relaxation of the glass in our DFT code, 6 runs (107 atoms): 168 to 627 s each on 16 vCPUs (AMD EPYC, Intel Xeon).", "levels of the glass in our DFT code, once with HSE06 and twice with dielectric-dependent PBE0, 6 runs (107 atoms): 485 to 1,202 s each on 16 vCPUs (AMD EPYC, Intel Xeon).", "melt and quench of the insulator on the channel with PET-MAD, 10 runs (278 atoms): 1,210 to 4,407 s each on 16 vCPUs (AMD EPYC).", "r²SCAN relaxation of the stack in our DFT code, 10 runs (374 atoms): 203 to 678 s each on 16 vCPUs (AMD EPYC, Intel Xeon)."]}